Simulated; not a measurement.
{"formula": "Tl2Zn(SeO4)2·6H2O", "space_group": "P2_1/c", "property": "band gap", "method": {"name": "HSE06, without phonons or spin–orbit coupling, but for the values that name the coupling", "program": "dft", "known_error": "In our tests on 56 compounds of Tl, Pb or Bi, HSE06 without spin–orbit coupling missed the measured gap by 0.5 eV on average, and was usually too wide."}, "notes": ["The change that spin–orbit coupling makes to the gap is from HSE06 made self-consistent with it.", "HSE06's band edges weren't searched for again with the coupling, so its gap with that may really be narrower.", "In our tests on 16 gaps under 4 eV, HSE06 with the coupling was 0.2 eV narrower than measured on average, and it can be 1 eV narrower in an ionic crystal.", "Coordinates of k are in the reciprocal axes of the conventional cell."], "caution": "The crystal's structure or ground state is in some doubt; see the notes after the results.", "values": {"band_gap_eV": 5.43, "gap_type": "direct", "valence_top_at": "zone-boundary point k = (0.5, 0, 0)", "conduction_bottom_at": "zone-boundary point k = (0.5, 0, 0)", "least_direct_gap_eV": 5.43, "band_gap_with_spin_orbit_eV": 5.27, "least_direct_gap_with_spin_orbit_eV": 5.27}, "structure": {"cell": {"a": 6.32, "b": 12.525, "c": 9.294, "beta": 105.17}, "sites": [["Tl", "4e", 0.3483, 0.1557, 0.6384], ["Zn", "2a", 0, 0, 0], ["H", "4e", 0.0051, 0.1859, 0.8573], ["H", "4e", 0.0669, 0.5966, 0.7649], ["H", "4e", 0.0984, 0.1235, 0.2467], ["H", "4e", 0.3183, 0.0866, 0.2105], ["H", "4e", 0.3256, 0.6399, 0.5254], ["H", "4e", 0.3357, 0.5555, 0.4032], ["Se", "4e", 0.2654, 0.6338, 0.09], ["O", "4e", 0.031, 0.6771, 0.1166], ["O", "4e", 0.0327, 0.1115, 0.834], ["O", "4e", 0.1664, 0.1089, 0.1654], ["O", "4e", 0.2239, 0.5628, 0.9367], ["O", "4e", 0.2951, 0.5646, 0.4974], ["O", "4e", 0.3947, 0.5576, 0.231], ["O", "4e", 0.4247, 0.7368, 0.0813]], "relaxed_in": "r²SCAN", "starting_structure": "a calculated one from the Materials Project"}, "ground_state": {"method": "r²SCAN", "program": "dft", "energy_above_hull_meV_per_atom": 0, "band_gap_eV": 4.5, "band_gap_with_spin_orbit_eV": 4.36, "magnetic_order": "none"}, "notes_on_the_results": {"notes": ["The remaining notes are on the crystal's structure and ground state.", "The ground state's band edges weren't searched for again with spin–orbit coupling, so its gap with that may be too wide."]}, "run_times": {"this_property": ["HSE06 single point with band energies (62 atoms, 12 k-points, bands at 7 k-points): 56 s on 32 vCPUs (AMD EPYC).", "HSE06 single point with band energies (62 atoms, 6 k-points, bands at 1 k-point): 25 s on 16 vCPUs (AMD EPYC).", "HSE06+SOC single point with band energies (62 atoms, 6 k-points, bands at 1 k-point): 93 s on 32 vCPUs (AMD EPYC).", "Together these used 86 vCPU-minutes."]}}